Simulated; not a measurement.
{"material": "amorphous Al₀.₅Ti₀.₅O₁.₂₇N₀.₃₂ on GaN", "family": "amorphous insulators on GaN and silicon carbide", "design": {"channel": "GaN", "host": "Ti", "guest": "Al", "share": 0.5, "nitrogen": 0.2}, "what": "one periodic stack of amorphous Al₀.₅Ti₀.₅O₁.₂₇N₀.₃₂ and GaN(0001), with two interfaces", "formula": "Al23Ga120Ti23H18N137O64", "method": "Quenched from the melt with the learned potential PET-MAD, and partly relaxed in r²SCAN with the channel's inner planes held. The barriers use this stack's line-up, HSE06 edges for the channel, and dielectric-dependent PBE0 edges for the vibrating glass. The channel is two mirrored halves, whose backs are capped with hydrogen and face each other across a gap.", "check_against_measurements": {"summary": "Barriers for holes were compared with 18 photoemission values from three groups, mostly of simple oxides on GaN. A change of insulator within one group's values was 0.63 eV off, against 1.03 eV for predicting no change, but among the metal oxides alone it was hardly better than predicting no change. Barriers for electrons failed the same check (1.6 eV off, no better than no change), and oxynitrides, the interface's own dipole and the other properties are unchecked.", "properties": {"barrier for holes": {"bar": "missed, with an error in a change of 0.63 eV, where 0.5 was allowed and predicting no change gives 1.03", "least_change_taken_as_resolved": "0.65 eV"}}, "failed": {"barrier for electrons": "an error in a change of 1.63 eV, against a bar of 0.50 and 1.60 for predicting no change"}}, "known_limit": "Against 12 measured cases on GaN and SiC, ten of this method's conduction edges were within about 0.8 eV, as often high as low. MgO's was about 3 eV too low, and that of an oxide of Al and Ti 1.5 eV too high. So a change in the barrier for electrons between insulators was no better than predicting none.", "caveats": ["By our own rule, a cell is partly crystallised if its cations' strongest Bragg peak is over half a perfect crystal's. Glassy ones have 0.15 to 0.4 of it, and some lie between.", "The hybrid's gaps of these glasses can miss those of real films by about 2 eV either way. Silica's is 9.9 eV against a measured 8.9 (Afanas'ev and Stesmans, 2000), and MgO's barriers on GaN are 2.3 eV for holes and 0.1 for electrons, against a measured 1.2 and 2.8 (Supardan and colleagues, 2019)."], "why_null": "On GaN, this method put the conduction edge about 3 eV too low for MgO, and 1.5 eV too high for an oxide of Al and Ti, so it gives no barrier for electrons for insulators like those.", "against_photoemission": "This very pair wasn't compared. In the check's Al₀.₆₄Ti₀.₃₆O₁.₆₈ on GaN, the insulator's conduction edge over the channel's valence edge is 1.55 eV above one group's measured value, and the barrier for holes is 0.66 eV above one group's measured value. Nitrogen moves the valence edge, and this design may miss by another amount.", "quench_ps": 13.8, "partly_crystallised": false, "strongest_bragg_peak_of_the_cations": 0.236, "barriers_ev": {"electrons": null, "holes": 0.316}, "r2scan_gap_at_one_k_point_ev": 1.558, "largest_force_left_ev_angstrom": 0.115, "structure_from_learned_potential": {"lattice_angstrom": [[9.567, 5.524, 0.0], [-9.567, 5.524, 0.0], [0.0, 0.0, 46.024]], "sites_fractional": [["Ga", 0.0023, 0.5004, 0.6108], ["Ga", 0.1647, 0.8386, 0.6093], ["Ga", 0.9984, 0.9998, 0.6071], ["Ga", 0.1668, 0.3338, 0.6091], ["Ga", 0.3382, 0.6682, 0.6114], ["Ga", 0.3342, 0.1732, 0.6075], ["Ga", 0.502, 0.4991, 0.6112], ["Ga", 0.6712, 0.8356, 0.6103], ["Ga", 0.5015, 0.0036, 0.6102], ["Ga", 0.6664, 0.333, 0.6072], ["Ga", 0.8388, 0.6667, 0.6089], ["Ga", 0.8287, 0.1603, 0.6075], ["N", 0.1706, 0.6709, 0.5978], ["N", 0.3352, 0.004, 0.5959], ["N", 0.1658, 0.168, 0.595], ["N", 0.3348, 0.5004, 0.5961], ["N", 0.5032, 0.8372, 0.597], ["N", 0.5011, 0.3366, 0.5946], ["N", 0.6688, 0.6659, 0.5968], ["N", 0.8319, 0.9973, 0.5937], ["N", 0.6654, 0.1663, 0.5947], ["N", 0.8362, 0.4987, 0.5955], ["N", 0.0006, 0.8344, 0.5939], ["N", 0.9984, 0.3315, 0.5966], ["Ga", 0.1677, 0.6674, 0.5541], ["Ga", 0.3338, 0.0003, 0.5532], ["Ga", 0.1664, 0.1669, 0.5526], ["Ga", 0.3341, 0.5004, 0.5536], ["Ga", 0.5007, 0.834, 0.5539], ["Ga", 0.5002, 0.3344, 0.5526], ["Ga", 0.6668, 0.6665, 0.5538], ["Ga", 0.8326, 0.999, 0.5522], ["Ga", 0.666, 0.1661, 0.5526], ["Ga", 0.8342, 0.5001, 0.5531], ["Ga", 0.0001, 0.8333, 0.5524], ["Ga", 0.9999, 0.3333, 0.5534], ["N", 0.0, 0.5, 0.5393], ["N", 0.1667, 0.8333, 0.5393], ["N", 0.0, 0.0, 0.5393], ["N", 0.1667, 0.3333, 0.5393], ["N", 0.3333, 0.6667, 0.5393], ["N", 0.3333, 0.1667, 0.5393], ["N", 0.5, 0.5, 0.5393], ["N", 0.6667, 0.8333, 0.5393], ["N", 0.5, 0.0, 0.5393], ["N", 0.6667, 0.3333, 0.5393], ["N", 0.8333, 0.6667, 0.5393], ["N", 0.8333, 0.1667, 0.5393], ["Ga", 0.0, 0.5, 0.4968], ["Ga", 0.1667, 0.8333, 0.4968], ["Ga", 0.0, 0.0, 0.4968], ["Ga", 0.1667, 0.3333, 0.4968], ["Ga", 0.3333, 0.6667, 0.4968], ["Ga", 0.3333, 0.1667, 0.4968], ["Ga", 0.5, 0.5, 0.4968], ["Ga", 0.6667, 0.8333, 0.4968], ["Ga", 0.5, 0.0, 0.4968], ["Ga", 0.6667, 0.3333, 0.4968], ["Ga", 0.8333, 0.6667, 0.4968], ["Ga", 0.8333, 0.1667, 0.4968], ["N", 0.1667, 0.6667, 0.4829], ["N", 0.3333, 1.0, 0.4829], ["N", 0.1667, 0.1667, 0.4829], ["N", 0.3333, 0.5, 0.4829], ["N", 0.5, 0.8333, 0.4829], ["N", 0.5, 0.3333, 0.4829], ["N", 0.6667, 0.6667, 0.4829], ["N", 0.8333, 1.0, 0.4829], ["N", 0.6667, 0.1667, 0.4829], ["N", 0.8333, 0.5, 0.4829], ["N", 0.0, 0.8333, 0.4829], ["N", 1.0, 0.3333, 0.4829], ["Ga", 0.1667, 0.6667, 0.4403], ["Ga", 0.3333, 1.0, 0.4403], ["Ga", 0.1667, 0.1667, 0.4403], ["Ga", 0.3333, 0.5, 0.4403], ["Ga", 0.5, 0.8333, 0.4403], ["Ga", 0.5, 0.3333, 0.4403], ["Ga", 0.6667, 0.6667, 0.4403], ["Ga", 0.8333, 1.0, 0.4403], ["Ga", 0.6667, 0.1667, 0.4403], ["Ga", 0.8333, 0.5, 0.4403], ["Ga", 0.0, 0.8333, 0.4403], ["Ga", 1.0, 0.3333, 0.4403], ["N", 0.0, 0.5, 0.4264], ["N", 0.1667, 0.8333, 0.4264], ["N", 0.0, 0.0, 0.4264], ["N", 0.1667, 0.3333, 0.4264], ["N", 0.3333, 0.6667, 0.4264], ["N", 0.3333, 0.1667, 0.4264], ["N", 0.5, 0.5, 0.4264], ["N", 0.6667, 0.8333, 0.4264], ["N", 0.5, 0.0, 0.4264], ["N", 0.6667, 0.3333, 0.4264], ["N", 0.8333, 0.6667, 0.4264], ["N", 0.8333, 0.1667, 0.4264], ["Ga", 0.0, 0.5, 0.3839], ["Ga", 0.1667, 0.8333, 0.3839], ["Ga", 0.0, 0.0, 0.3839], ["Ga", 0.1667, 0.3333, 0.3839], ["Ga", 0.3333, 0.6667, 0.3839], ["Ga", 0.3333, 0.1667, 0.3839], ["Ga", 0.5, 0.5, 0.3839], ["Ga", 0.6667, 0.8333, 0.3839], ["Ga", 0.5, 0.0, 0.3839], ["Ga", 0.6667, 0.3333, 0.3839], ["Ga", 0.8333, 0.6667, 0.3839], ["Ga", 0.8333, 0.1667, 0.3839], ["N", 0.1667, 0.6667, 0.37], ["N", 0.3333, 1.0, 0.37], ["N", 0.1667, 0.1667, 0.37], ["N", 0.3333, 0.5, 0.37], ["N", 0.5, 0.8333, 0.37], ["N", 0.5, 0.3333, 0.37], ["N", 0.6667, 0.6667, 0.37], ["N", 0.8333, 1.0, 0.37], ["N", 0.6667, 0.1667, 0.37], ["N", 0.8333, 0.5, 0.37], ["N", 0.0, 0.8333, 0.37], ["N", 1.0, 0.3333, 0.37], ["H", 0.3333, 1.0, 0.3478], ["H", 0.1667, 0.1667, 0.3478], ["H", 0.3333, 0.5, 0.3478], ["H", 0.5, 0.8333, 0.3478], ["H", 0.6667, 0.6667, 0.3478], ["H", 0.6667, 0.1667, 0.3478], ["H", 0.8333, 0.5, 0.3478], ["H", 0.0, 0.8333, 0.3478], ["H", 1.0, 0.3333, 0.3478], ["Ga", 0.9982, 0.5025, 0.0047], ["Ga", 0.1636, 0.8347, 0.9984], ["Ga", 0.0006, 0.9961, 0.0011], ["Ga", 0.1669, 0.3392, 0.0018], ["Ga", 0.3364, 0.6728, 0.0033], ["Ga", 0.3303, 0.1748, 0.997], ["Ga", 0.5014, 0.5121, 0.9959], ["Ga", 0.6708, 0.8381, 0.9991], ["Ga", 0.4964, 0.0028, 0.9993], ["Ga", 0.6661, 0.3379, 0.999], ["Ga", 0.8354, 0.6677, 0.0047], ["Ga", 0.8292, 0.1664, 0.0001], ["N", 0.1677, 0.6716, 0.0152], ["N", 0.3307, 0.0065, 0.012], ["N", 0.1643, 0.1698, 0.0134], ["N", 0.3345, 0.5035, 0.0145], ["N", 0.5049, 0.8397, 0.0139], ["N", 0.4984, 0.3413, 0.0112], ["N", 0.6671, 0.6714, 0.0136], ["N", 0.8343, 0.0026, 0.0139], ["N", 0.663, 0.1683, 0.0132], ["N", 0.83, 0.4971, 0.0166], ["N", 0.0037, 0.8341, 0.0164], ["N", 0.9969, 0.3313, 0.0145], ["Ga", 0.1671, 0.6684, 0.0572], ["Ga", 0.3326, 0.0011, 0.0553], ["Ga", 0.1668, 0.1667, 0.0561], ["Ga", 0.3344, 0.5002, 0.0566], ["Ga", 0.5018, 0.8351, 0.0565], ["Ga", 0.4997, 0.3348, 0.0548], ["Ga", 0.6654, 0.667, 0.0562], ["Ga", 0.8333, 1.0, 0.0563], ["Ga", 0.6661, 0.1671, 0.0559], ["Ga", 0.832, 0.4987, 0.0579], ["Ga", 0.0015, 0.8338, 0.0575], ["Ga", 0.9994, 0.3319, 0.057], ["N", 0.0, 0.5, 0.0703], ["N", 0.1667, 0.8333, 0.0703], ["N", 0.0, 0.0, 0.0703], ["N", 0.1667, 0.3333, 0.0703], ["N", 0.3333, 0.6667, 0.0703], ["N", 0.3333, 0.1667, 0.0703], ["N", 0.5, 0.5, 0.0703], ["N", 0.6667, 0.8333, 0.0703], ["N", 0.5, 0.0, 0.0703], ["N", 0.6667, 0.3333, 0.0703], ["N", 0.8333, 0.6667, 0.0703], ["N", 0.8333, 0.1667, 0.0703], ["Ga", 0.0, 0.5, 0.1129], ["Ga", 0.1667, 0.8333, 0.1129], ["Ga", 0.0, 0.0, 0.1129], ["Ga", 0.1667, 0.3333, 0.1129], ["Ga", 0.3333, 0.6667, 0.1129], ["Ga", 0.3333, 0.1667, 0.1129], ["Ga", 0.5, 0.5, 0.1129], ["Ga", 0.6667, 0.8333, 0.1129], ["Ga", 0.5, 0.0, 0.1129], ["Ga", 0.6667, 0.3333, 0.1129], ["Ga", 0.8333, 0.6667, 0.1129], ["Ga", 0.8333, 0.1667, 0.1129], ["N", 0.1667, 0.6667, 0.1268], ["N", 0.3333, 1.0, 0.1268], ["N", 0.1667, 0.1667, 0.1268], ["N", 0.3333, 0.5, 0.1268], ["N", 0.5, 0.8333, 0.1268], ["N", 0.5, 0.3333, 0.1268], ["N", 0.6667, 0.6667, 0.1268], ["N", 0.8333, 1.0, 0.1268], ["N", 0.6667, 0.1667, 0.1268], ["N", 0.8333, 0.5, 0.1268], ["N", 0.0, 0.8333, 0.1268], ["N", 1.0, 0.3333, 0.1268], ["Ga", 0.1667, 0.6667, 0.1693], ["Ga", 0.3333, 1.0, 0.1693], ["Ga", 0.1667, 0.1667, 0.1693], ["Ga", 0.3333, 0.5, 0.1693], ["Ga", 0.5, 0.8333, 0.1693], ["Ga", 0.5, 0.3333, 0.1693], ["Ga", 0.6667, 0.6667, 0.1693], ["Ga", 0.8333, 1.0, 0.1693], ["Ga", 0.6667, 0.1667, 0.1693], ["Ga", 0.8333, 0.5, 0.1693], ["Ga", 0.0, 0.8333, 0.1693], ["Ga", 1.0, 0.3333, 0.1693], ["N", 0.0, 0.5, 0.1832], ["N", 0.1667, 0.8333, 0.1832], ["N", 0.0, 0.0, 0.1832], ["N", 0.1667, 0.3333, 0.1832], ["N", 0.3333, 0.6667, 0.1832], ["N", 0.3333, 0.1667, 0.1832], ["N", 0.5, 0.5, 0.1832], ["N", 0.6667, 0.8333, 0.1832], ["N", 0.5, 0.0, 0.1832], ["N", 0.6667, 0.3333, 0.1832], ["N", 0.8333, 0.6667, 0.1832], ["N", 0.8333, 0.1667, 0.1832], ["Ga", 0.0, 0.5, 0.2257], ["Ga", 0.1667, 0.8333, 0.2257], ["Ga", 0.0, 0.0, 0.2257], ["Ga", 0.1667, 0.3333, 0.2257], ["Ga", 0.3333, 0.6667, 0.2257], ["Ga", 0.3333, 0.1667, 0.2257], ["Ga", 0.5, 0.5, 0.2257], ["Ga", 0.6667, 0.8333, 0.2257], ["Ga", 0.5, 0.0, 0.2257], ["Ga", 0.6667, 0.3333, 0.2257], ["Ga", 0.8333, 0.6667, 0.2257], ["Ga", 0.8333, 0.1667, 0.2257], ["N", 0.1667, 0.6667, 0.2396], ["N", 0.3333, 1.0, 0.2396], ["N", 0.1667, 0.1667, 0.2396], ["N", 0.3333, 0.5, 0.2396], ["N", 0.5, 0.8333, 0.2396], ["N", 0.5, 0.3333, 0.2396], ["N", 0.6667, 0.6667, 0.2396], ["N", 0.8333, 1.0, 0.2396], ["N", 0.6667, 0.1667, 0.2396], ["N", 0.8333, 0.5, 0.2396], ["N", 0.0, 0.8333, 0.2396], ["N", 1.0, 0.3333, 0.2396], ["H", 0.3333, 1.0, 0.2618], ["H", 0.1667, 0.1667, 0.2618], ["H", 0.3333, 0.5, 0.2618], ["H", 0.5, 0.8333, 0.2618], ["H", 0.6667, 0.6667, 0.2618], ["H", 0.6667, 0.1667, 0.2618], ["H", 0.8333, 0.5, 0.2618], ["H", 0.0, 0.8333, 0.2618], ["H", 1.0, 0.3333, 0.2618], ["O", 0.5869, 0.1033, 0.904], ["Ti", 0.7091, 0.0005, 0.8432], ["Ti", 0.3651, 0.7486, 0.7678], ["Ti", 0.1882, 0.8389, 0.7137], ["Al", 0.8548, 0.5545, 0.8783], ["O", 0.1838, 0.0515, 0.7906], ["O", 0.7524, 0.7432, 0.7492], ["N", 0.5259, 0.9353, 0.8521], ["N", 0.3958, 0.3283, 0.7043], ["O", 0.5194, 0.6402, 0.7066], ["N", 0.3244, 0.921, 0.7967], ["O", 0.3079, 0.6016, 0.8698], ["O", 0.7132, 0.0213, 0.6968], ["Al", 0.5376, 0.5436, 0.8037], ["Al", 0.9041, 0.8693, 0.7317], ["O", 0.7745, 0.5042, 0.6901], ["Al", 0.8321, 0.9887, 0.6693], ["O", 0.676, 0.8567, 0.9565], ["Ti", 0.8341, 0.7873, 0.8248], ["Ti", 0.041, 0.3497, 0.6776], ["N", 0.431, 0.4984, 0.837], ["Ti", 0.9691, 0.7702, 0.9407], ["N", 0.5595, 0.8243, 0.759], ["O", 0.0077, 0.4923, 0.9644], ["O", 0.9134, 0.9437, 0.8045], ["O", 0.0075, 0.499, 0.7062], ["O", 0.8556, 0.6427, 0.9663], ["Al", 0.7382, 0.7512, 0.8841], ["O", 0.7047, 0.0062, 0.805], ["N", 0.8964, 0.0198, 0.7506], ["Al", 0.1946, 0.6712, 0.8811], ["Al", 0.7343, 0.2445, 0.8862], ["Al", 0.3692, 0.1046, 0.7927], ["O", 0.692, 0.3536, 0.9597], ["O", 0.6803, 0.822, 0.6517], ["Ti", 0.6713, 0.1392, 0.6744], ["N", 0.2875, 0.5803, 0.7486], ["N", 0.0658, 0.6313, 0.7825], ["N", 0.5989, 0.2393, 0.7025], ["Al", 0.4765, 0.9356, 0.889], ["Ti", 0.8708, 0.5518, 0.7835], ["O", 0.3037, 0.2097, 0.9579], ["Al", 0.5724, 0.6751, 0.743], ["N", 0.979, 0.9429, 0.962], ["O", 0.8583, 0.8344, 0.9126], ["O", 0.4822, 0.9786, 0.9589], ["Al", 0.1696, 0.533, 0.9493], ["Ti", 0.7325, 0.894, 0.7776], ["Al", 0.5382, 0.7061, 0.9356], ["N", 0.1859, 0.2672, 0.7562], ["O", 0.8101, 0.1971, 0.8548], ["O", 0.0215, 0.7486, 0.6928], ["O", 0.3233, 0.3857, 0.9032], ["Ti", 0.8039, 0.3691, 0.72], ["N", 0.9659, 0.7301, 0.812], ["O", 0.0364, 0.1696, 0.9256], ["O", 0.1668, 0.8974, 0.648], ["Ti", 0.6662, 0.3547, 0.8265], ["Ti", 0.0681, 0.6336, 0.8248], ["O", 0.5056, 0.8397, 0.918], ["O", 0.1875, 0.621, 0.9178], ["Al", 0.416, 0.5229, 0.8774], ["O", 0.896, 0.6789, 0.6469], ["O", 0.5037, 0.207, 0.818], ["O", 0.2542, 0.8204, 0.7485], ["O", 0.1709, 0.328, 0.6501], ["Ti", 0.9464, 0.3148, 0.8241], ["O", 0.4822, 0.5176, 0.7655], ["Al", 0.3847, 0.8564, 0.826], ["Ti", 0.1386, 0.8454, 0.78], ["Ti", 0.426, 0.1913, 0.7209], ["Al", 0.9838, 0.8455, 0.6657], ["O", 0.1195, 0.4725, 0.8269], ["O", 0.7684, 0.8758, 0.8566], ["O", 0.3245, 0.6799, 0.9628], ["O", 0.0178, 0.4982, 0.6509], ["O", 0.2013, 0.4335, 0.7003], ["O", 0.8372, 0.2929, 0.6813], ["Ti", 0.5226, 0.6637, 0.668], ["Ti", 0.8529, 0.4651, 0.9405], ["O", 0.2262, 0.761, 0.8455], ["Ti", 0.3151, 0.4172, 0.7383], ["O", 0.7964, 0.6622, 0.8616], ["O", 0.7806, 0.098, 0.6454], ["O", 0.7135, 0.3786, 0.8674], ["O", 0.0123, 0.5747, 0.8652], ["Al", 0.3229, 0.3321, 0.6674], ["O", 0.3809, 0.6662, 0.6501], ["N", 0.8701, 0.3465, 0.9125], ["O", 0.5681, 0.6502, 0.899], ["O", 0.9742, 0.1707, 0.6916], ["O", 0.7774, 0.0471, 0.911], ["O", 0.1822, 0.3861, 0.9601], ["O", 0.8331, 0.2459, 0.7387], ["O", 0.3039, 0.0223, 0.6992], ["Al", 0.3292, 0.0307, 0.6608], ["O", 0.3343, 0.1877, 0.6492], ["O", 0.9658, 0.9787, 0.6462], ["O", 0.6478, 0.3143, 0.647], ["N", 0.9009, 0.6186, 0.9148], ["O", 0.2524, 0.736, 0.6976], ["O", 0.7971, 0.4796, 0.7481], ["O", 0.0575, 0.8687, 0.7439], ["Al", 0.1908, 0.5776, 0.7163], ["O", 0.3728, 0.7038, 0.8082], ["Ti", 0.3065, 0.821, 0.9387], ["Al", 0.8572, 0.1157, 0.7232], ["Al", 0.9489, 0.5819, 0.6747], ["Ti", 0.6026, 0.3913, 0.6767], ["O", 0.6729, 0.4966, 0.8058], ["Al", 0.3051, 0.5574, 0.8318], ["Ti", 0.8718, 0.9687, 0.9373], ["O", 0.8059, 0.1372, 0.9597], ["O", 0.9956, 0.2149, 0.8031], ["O", 0.6695, 0.7271, 0.8041], ["O", 0.8879, 0.8882, 0.6939], ["O", 0.2968, 0.8582, 0.8978], ["O", 0.4982, 0.5659, 0.9584], ["Al", 0.9019, 0.2146, 0.926], ["Al", 0.6328, 0.012, 0.9364], ["N", 0.1594, 0.8209, 0.9564], ["Ti", 0.2311, 0.284, 0.9343], ["Ti", 0.0579, 0.1185, 0.7786], ["O", 0.4843, 0.0276, 0.651], ["N", 0.848, 0.4026, 0.8099], ["O", 0.4352, 0.1842, 0.7589], ["N", 0.4987, 0.4844, 0.6535]]}, "structure_after_r2scan": {"lattice_angstrom": [[9.567, 5.524, 0.0], [-9.567, 5.524, 0.0], [0.0, 0.0, 46.024]], "sites_fractional": [["Ga", 0.002, 0.4984, 0.6109], ["Ga", 0.1649, 0.8367, 0.6094], ["Ga", 0.9986, 0.9978, 0.6073], ["Ga", 0.167, 0.3321, 0.6094], ["Ga", 0.3387, 0.666, 0.6115], ["Ga", 0.3342, 0.1709, 0.6078], ["Ga", 0.502, 0.497, 0.6114], ["Ga", 0.6713, 0.8336, 0.6105], ["Ga", 0.5015, 0.0017, 0.6103], ["Ga", 0.6662, 0.3311, 0.6075], ["Ga", 0.8388, 0.6647, 0.609], ["Ga", 0.8286, 0.1581, 0.608], ["N", 0.1709, 0.669, 0.5978], ["N", 0.3353, 0.0023, 0.5958], ["N", 0.166, 0.1663, 0.5951], ["N", 0.3347, 0.4985, 0.5961], ["N", 0.5036, 0.8355, 0.597], ["N", 0.5009, 0.3344, 0.5947], ["N", 0.6689, 0.6644, 0.5967], ["N", 0.8321, 0.9956, 0.5938], ["N", 0.6656, 0.1645, 0.5948], ["N", 0.836, 0.4968, 0.5955], ["N", 0.0008, 0.8326, 0.5939], ["N", 0.9985, 0.3296, 0.5966], ["Ga", 0.1677, 0.6673, 0.5542], ["Ga", 0.3338, 0.0003, 0.5533], ["Ga", 0.1665, 0.1669, 0.5529], ["Ga", 0.334, 0.5001, 0.5537], ["Ga", 0.5007, 0.8339, 0.5541], ["Ga", 0.5001, 0.3343, 0.5528], ["Ga", 0.6668, 0.6663, 0.5539], ["Ga", 0.8326, 0.9988, 0.5524], ["Ga", 0.6661, 0.166, 0.5529], ["Ga", 0.8341, 0.4999, 0.5532], ["Ga", 0.0001, 0.8331, 0.5525], ["Ga", 0.9999, 0.333, 0.5536], ["N", 0.0, 0.5, 0.5393], ["N", 0.1667, 0.8333, 0.5393], ["N", 0.0, 0.0, 0.5393], ["N", 0.1667, 0.3333, 0.5393], ["N", 0.3333, 0.6667, 0.5393], ["N", 0.3333, 0.1667, 0.5393], ["N", 0.5, 0.5, 0.5393], ["N", 0.6667, 0.8333, 0.5393], ["N", 0.5, 0.0, 0.5393], ["N", 0.6667, 0.3333, 0.5393], ["N", 0.8333, 0.6667, 0.5393], ["N", 0.8333, 0.1667, 0.5393], ["Ga", 0.0, 0.5, 0.4968], ["Ga", 0.1667, 0.8333, 0.4968], ["Ga", 0.0, 0.0, 0.4968], ["Ga", 0.1667, 0.3333, 0.4968], ["Ga", 0.3333, 0.6667, 0.4968], ["Ga", 0.3333, 0.1667, 0.4968], ["Ga", 0.5, 0.5, 0.4968], ["Ga", 0.6667, 0.8333, 0.4968], ["Ga", 0.5, 0.0, 0.4968], ["Ga", 0.6667, 0.3333, 0.4968], ["Ga", 0.8333, 0.6667, 0.4968], ["Ga", 0.8333, 0.1667, 0.4968], ["N", 0.1667, 0.6667, 0.4829], ["N", 0.3333, 1.0, 0.4829], ["N", 0.1667, 0.1667, 0.4829], ["N", 0.3333, 0.5, 0.4829], ["N", 0.5, 0.8333, 0.4829], ["N", 0.5, 0.3333, 0.4829], ["N", 0.6667, 0.6667, 0.4829], ["N", 0.8333, 1.0, 0.4829], ["N", 0.6667, 0.1667, 0.4829], ["N", 0.8333, 0.5, 0.4829], ["N", 0.0, 0.8333, 0.4829], ["N", 1.0, 0.3333, 0.4829], ["Ga", 0.1667, 0.6667, 0.4403], ["Ga", 0.3333, 1.0, 0.4403], ["Ga", 0.1667, 0.1667, 0.4403], ["Ga", 0.3333, 0.5, 0.4403], ["Ga", 0.5, 0.8333, 0.4403], ["Ga", 0.5, 0.3333, 0.4403], ["Ga", 0.6667, 0.6667, 0.4403], ["Ga", 0.8333, 1.0, 0.4403], ["Ga", 0.6667, 0.1667, 0.4403], ["Ga", 0.8333, 0.5, 0.4403], ["Ga", 0.0, 0.8333, 0.4403], ["Ga", 1.0, 0.3333, 0.4403], ["N", 0.0, 0.5, 0.4264], ["N", 0.1667, 0.8333, 0.4264], ["N", 0.0, 0.0, 0.4264], ["N", 0.1667, 0.3333, 0.4264], ["N", 0.3333, 0.6667, 0.4264], ["N", 0.3333, 0.1667, 0.4264], ["N", 0.5, 0.5, 0.4264], ["N", 0.6667, 0.8333, 0.4264], ["N", 0.5, 0.0, 0.4264], ["N", 0.6667, 0.3333, 0.4264], ["N", 0.8333, 0.6667, 0.4264], ["N", 0.8333, 0.1667, 0.4264], ["Ga", 0.0, 0.5, 0.3839], ["Ga", 0.1667, 0.8333, 0.3839], ["Ga", 0.0, 0.0, 0.3839], ["Ga", 0.1667, 0.3333, 0.3839], ["Ga", 0.3333, 0.6667, 0.3839], ["Ga", 0.3333, 0.1667, 0.3839], ["Ga", 0.5, 0.5, 0.3839], ["Ga", 0.6667, 0.8333, 0.3839], ["Ga", 0.5, 0.0, 0.3839], ["Ga", 0.6667, 0.3333, 0.3839], ["Ga", 0.8333, 0.6667, 0.3839], ["Ga", 0.8333, 0.1667, 0.3839], ["N", 0.1667, 0.6667, 0.37], ["N", 0.3333, 1.0, 0.37], ["N", 0.1667, 0.1667, 0.37], ["N", 0.3333, 0.5, 0.37], ["N", 0.5, 0.8333, 0.37], ["N", 0.5, 0.3333, 0.37], ["N", 0.6667, 0.6667, 0.37], ["N", 0.8333, 1.0, 0.37], ["N", 0.6667, 0.1667, 0.37], ["N", 0.8333, 0.5, 0.37], ["N", 0.0, 0.8333, 0.37], ["N", 1.0, 0.3333, 0.37], ["H", 0.3333, 1.0, 0.3478], ["H", 0.1667, 0.1667, 0.3478], ["H", 0.3333, 0.5, 0.3478], ["H", 0.5, 0.8333, 0.3478], ["H", 0.6667, 0.6667, 0.3478], ["H", 0.6667, 0.1667, 0.3478], ["H", 0.8333, 0.5, 0.3478], ["H", 0.0, 0.8333, 0.3478], ["H", 1.0, 0.3333, 0.3478], ["Ga", 0.9971, 0.5007, 0.0044], ["Ga", 0.1634, 0.8328, 0.998], ["Ga", 0.0003, 0.9942, 0.0006], ["Ga", 0.1663, 0.3374, 0.0014], ["Ga", 0.3352, 0.6708, 0.0032], ["Ga", 0.3303, 0.1736, 0.997], ["Ga", 0.5008, 0.5106, 0.9959], ["Ga", 0.6705, 0.8362, 0.9985], ["Ga", 0.4961, 0.0007, 0.9989], ["Ga", 0.6651, 0.3359, 0.9991], ["Ga", 0.835, 0.6657, 0.0045], ["Ga", 0.8282, 0.1646, 0.0001], ["N", 0.1664, 0.6697, 0.0152], ["N", 0.3307, 0.005, 0.0118], ["N", 0.1638, 0.1685, 0.0132], ["N", 0.3336, 0.5018, 0.0144], ["N", 0.5046, 0.8378, 0.0137], ["N", 0.498, 0.34, 0.0114], ["N", 0.6672, 0.6702, 0.0134], ["N", 0.8339, 0.0005, 0.0137], ["N", 0.6621, 0.1664, 0.0133], ["N", 0.8295, 0.4952, 0.0165], ["N", 0.0034, 0.8322, 0.0162], ["N", 0.9965, 0.33, 0.0144], ["Ga", 0.1668, 0.6683, 0.057], ["Ga", 0.3327, 0.001, 0.0551], ["Ga", 0.1666, 0.1666, 0.056], ["Ga", 0.3342, 0.5, 0.0565], ["Ga", 0.5019, 0.835, 0.0562], ["Ga", 0.4995, 0.3347, 0.0548], ["Ga", 0.6655, 0.667, 0.056], ["Ga", 0.8332, 0.9996, 0.056], ["Ga", 0.6658, 0.1668, 0.0559], ["Ga", 0.8321, 0.4986, 0.0577], ["Ga", 0.0015, 0.8336, 0.0573], ["Ga", 0.9994, 0.3319, 0.0568], ["N", 0.0, 0.5, 0.0703], ["N", 0.1667, 0.8333, 0.0703], ["N", 0.0, 0.0, 0.0703], ["N", 0.1667, 0.3333, 0.0703], ["N", 0.3333, 0.6667, 0.0703], ["N", 0.3333, 0.1667, 0.0703], ["N", 0.5, 0.5, 0.0703], ["N", 0.6667, 0.8333, 0.0703], ["N", 0.5, 0.0, 0.0703], ["N", 0.6667, 0.3333, 0.0703], ["N", 0.8333, 0.6667, 0.0703], ["N", 0.8333, 0.1667, 0.0703], ["Ga", 0.0, 0.5, 0.1129], ["Ga", 0.1667, 0.8333, 0.1129], ["Ga", 0.0, 0.0, 0.1129], ["Ga", 0.1667, 0.3333, 0.1129], ["Ga", 0.3333, 0.6667, 0.1129], ["Ga", 0.3333, 0.1667, 0.1129], ["Ga", 0.5, 0.5, 0.1129], ["Ga", 0.6667, 0.8333, 0.1129], ["Ga", 0.5, 0.0, 0.1129], ["Ga", 0.6667, 0.3333, 0.1129], ["Ga", 0.8333, 0.6667, 0.1129], ["Ga", 0.8333, 0.1667, 0.1129], ["N", 0.1667, 0.6667, 0.1268], ["N", 0.3333, 1.0, 0.1268], ["N", 0.1667, 0.1667, 0.1268], ["N", 0.3333, 0.5, 0.1268], ["N", 0.5, 0.8333, 0.1268], ["N", 0.5, 0.3333, 0.1268], ["N", 0.6667, 0.6667, 0.1268], ["N", 0.8333, 1.0, 0.1268], ["N", 0.6667, 0.1667, 0.1268], ["N", 0.8333, 0.5, 0.1268], ["N", 0.0, 0.8333, 0.1268], ["N", 1.0, 0.3333, 0.1268], ["Ga", 0.1667, 0.6667, 0.1693], ["Ga", 0.3333, 1.0, 0.1693], ["Ga", 0.1667, 0.1667, 0.1693], ["Ga", 0.3333, 0.5, 0.1693], ["Ga", 0.5, 0.8333, 0.1693], ["Ga", 0.5, 0.3333, 0.1693], ["Ga", 0.6667, 0.6667, 0.1693], ["Ga", 0.8333, 1.0, 0.1693], ["Ga", 0.6667, 0.1667, 0.1693], ["Ga", 0.8333, 0.5, 0.1693], ["Ga", 0.0, 0.8333, 0.1693], ["Ga", 1.0, 0.3333, 0.1693], ["N", 0.0, 0.5, 0.1832], ["N", 0.1667, 0.8333, 0.1832], ["N", 0.0, 0.0, 0.1832], ["N", 0.1667, 0.3333, 0.1832], ["N", 0.3333, 0.6667, 0.1832], ["N", 0.3333, 0.1667, 0.1832], ["N", 0.5, 0.5, 0.1832], ["N", 0.6667, 0.8333, 0.1832], ["N", 0.5, 0.0, 0.1832], ["N", 0.6667, 0.3333, 0.1832], ["N", 0.8333, 0.6667, 0.1832], ["N", 0.8333, 0.1667, 0.1832], ["Ga", 0.0, 0.5, 0.2257], ["Ga", 0.1667, 0.8333, 0.2257], ["Ga", 0.0, 0.0, 0.2257], ["Ga", 0.1667, 0.3333, 0.2257], ["Ga", 0.3333, 0.6667, 0.2257], ["Ga", 0.3333, 0.1667, 0.2257], ["Ga", 0.5, 0.5, 0.2257], ["Ga", 0.6667, 0.8333, 0.2257], ["Ga", 0.5, 0.0, 0.2257], ["Ga", 0.6667, 0.3333, 0.2257], ["Ga", 0.8333, 0.6667, 0.2257], ["Ga", 0.8333, 0.1667, 0.2257], ["N", 0.1667, 0.6667, 0.2396], ["N", 0.3333, 1.0, 0.2396], ["N", 0.1667, 0.1667, 0.2396], ["N", 0.3333, 0.5, 0.2396], ["N", 0.5, 0.8333, 0.2396], ["N", 0.5, 0.3333, 0.2396], ["N", 0.6667, 0.6667, 0.2396], ["N", 0.8333, 1.0, 0.2396], ["N", 0.6667, 0.1667, 0.2396], ["N", 0.8333, 0.5, 0.2396], ["N", 0.0, 0.8333, 0.2396], ["N", 1.0, 0.3333, 0.2396], ["H", 0.3333, 1.0, 0.2618], ["H", 0.1667, 0.1667, 0.2618], ["H", 0.3333, 0.5, 0.2618], ["H", 0.5, 0.8333, 0.2618], ["H", 0.6667, 0.6667, 0.2618], ["H", 0.6667, 0.1667, 0.2618], ["H", 0.8333, 0.5, 0.2618], ["H", 0.0, 0.8333, 0.2618], ["H", 1.0, 0.3333, 0.2618], ["O", 0.5877, 0.0933, 0.9036], ["Ti", 0.71, 0.9909, 0.842], ["Ti", 0.3667, 0.74, 0.7673], ["Ti", 0.1889, 0.8313, 0.7138], ["Al", 0.8546, 0.5451, 0.8781], ["O", 0.1854, 0.0441, 0.7904], ["O", 0.7541, 0.7357, 0.7488], ["N", 0.5272, 0.9251, 0.8514], ["N", 0.3985, 0.3228, 0.7041], ["O", 0.5189, 0.6324, 0.7064], ["N", 0.3267, 0.914, 0.796], ["O", 0.3109, 0.5952, 0.8698], ["O", 0.7138, 0.0147, 0.6971], ["Al", 0.5386, 0.5363, 0.8036], ["Al", 0.9058, 0.8621, 0.7317], ["O", 0.7745, 0.4967, 0.6904], ["Al", 0.8337, 0.9843, 0.6695], ["O", 0.6782, 0.8526, 0.956], ["Ti", 0.8367, 0.779, 0.824], ["Ti", 0.0397, 0.3433, 0.6779], ["N", 0.4316, 0.4898, 0.8367], ["Ti", 0.9673, 0.7619, 0.9404], ["N", 0.5602, 0.8145, 0.7586], ["O", 0.0056, 0.4885, 0.9641], ["O", 0.9131, 0.9358, 0.8039], ["O", 0.0073, 0.4929, 0.7062], ["O", 0.856, 0.6383, 0.9664], ["Al", 0.7416, 0.7431, 0.883], ["O", 0.7055, 0.0008, 0.8039], ["N", 0.8993, 0.0129, 0.7503], ["Al", 0.198, 0.6647, 0.8807], ["Al", 0.7348, 0.2341, 0.8857], ["Al", 0.3699, 0.0968, 0.7926], ["O", 0.6884, 0.3489, 0.9599], ["O", 0.6814, 0.8175, 0.6515], ["Ti", 0.6703, 0.1316, 0.675], ["N", 0.2886, 0.5727, 0.7484], ["N", 0.0673, 0.6217, 0.7823], ["N", 0.5984, 0.2305, 0.7024], ["Al", 0.4786, 0.9259, 0.8884], ["Ti", 0.873, 0.5431, 0.7831], ["O", 0.3047, 0.2066, 0.958], ["Al", 0.5747, 0.6662, 0.7427], ["N", 0.9792, 0.9389, 0.9618], ["O", 0.8632, 0.8266, 0.9115], ["O", 0.4818, 0.9708, 0.9587], ["Al", 0.1672, 0.5276, 0.9489], ["Ti", 0.7335, 0.887, 0.7772], ["Al", 0.5437, 0.7008, 0.9347], ["N", 0.1869, 0.2597, 0.756], ["O", 0.8111, 0.1867, 0.8545], ["O", 0.022, 0.7425, 0.6927], ["O", 0.3247, 0.3808, 0.9032], ["Ti", 0.803, 0.3608, 0.7202], ["N", 0.9705, 0.7258, 0.8115], ["O", 0.0369, 0.1637, 0.9256], ["O", 0.167, 0.8941, 0.648], ["Ti", 0.6665, 0.348, 0.8265], ["Ti", 0.0665, 0.6231, 0.825], ["O", 0.5059, 0.8308, 0.9178], ["O", 0.1856, 0.6149, 0.9174], ["Al", 0.4182, 0.5156, 0.8769], ["O", 0.8953, 0.6741, 0.647], ["O", 0.5055, 0.1985, 0.8179], ["O", 0.2527, 0.8079, 0.7484], ["O", 0.1713, 0.324, 0.6502], ["Ti", 0.9489, 0.3063, 0.8242], ["O", 0.483, 0.5099, 0.7653], ["Al", 0.385, 0.8476, 0.8252], ["Ti", 0.1389, 0.8351, 0.7802], ["Ti", 0.4255, 0.1844, 0.7212], ["Al", 0.9842, 0.8404, 0.6658], ["O", 0.1208, 0.4652, 0.8269], ["O", 0.7713, 0.8686, 0.8561], ["O", 0.3182, 0.6747, 0.9631], ["O", 0.0153, 0.492, 0.6508], ["O", 0.1986, 0.4247, 0.7008], ["O", 0.8366, 0.2866, 0.6817], ["Ti", 0.5238, 0.6597, 0.668], ["Ti", 0.8494, 0.4543, 0.9402], ["O", 0.227, 0.7509, 0.8448], ["Ti", 0.3164, 0.4096, 0.7385], ["O", 0.798, 0.6524, 0.8608], ["O", 0.7816, 0.0939, 0.6456], ["O", 0.7137, 0.3695, 0.8675], ["O", 0.0143, 0.5694, 0.8656], ["Al", 0.3238, 0.3287, 0.6677], ["O", 0.3822, 0.6619, 0.65], ["N", 0.8692, 0.3379, 0.9124], ["O", 0.5725, 0.6436, 0.8985], ["O", 0.9743, 0.1639, 0.6915], ["O", 0.7797, 0.0403, 0.9117], ["O", 0.1791, 0.3801, 0.9598], ["O", 0.8338, 0.2389, 0.7389], ["O", 0.3047, 0.016, 0.6994], ["Al", 0.3293, 0.027, 0.6612], ["O", 0.3338, 0.1835, 0.6493], ["O", 0.9659, 0.9737, 0.6462], ["O", 0.6473, 0.3112, 0.647], ["N", 0.8961, 0.608, 0.9149], ["O", 0.2515, 0.7271, 0.6974], ["O", 0.7938, 0.4695, 0.7483], ["O", 0.0587, 0.8601, 0.7437], ["Al", 0.1897, 0.5695, 0.7165], ["O", 0.3747, 0.6955, 0.8077], ["Ti", 0.3052, 0.8148, 0.9382], ["Al", 0.8586, 0.1095, 0.7234], ["Al", 0.9483, 0.576, 0.6748], ["Ti", 0.6022, 0.3853, 0.6771], ["O", 0.6755, 0.4907, 0.8058], ["Al", 0.3071, 0.5505, 0.8317], ["Ti", 0.875, 0.9611, 0.9356], ["O", 0.8028, 0.1342, 0.9601], ["O", 0.9969, 0.2061, 0.8032], ["O", 0.6695, 0.7198, 0.8038], ["O", 0.8889, 0.8822, 0.6939], ["O", 0.2988, 0.85, 0.8971], ["O", 0.4968, 0.5629, 0.9584], ["Al", 0.9016, 0.2077, 0.9269], ["Al", 0.6329, 0.0029, 0.9364], ["N", 0.1593, 0.8163, 0.9561], ["Ti", 0.2312, 0.2784, 0.9341], ["Ti", 0.0611, 0.1111, 0.7784], ["O", 0.4835, 0.0234, 0.651], ["N", 0.8502, 0.3973, 0.8108], ["O", 0.4345, 0.1797, 0.7591], ["N", 0.4984, 0.4805, 0.6535]]}, "definitions": "The barrier for holes is the channel's valence edge less the insulator's, and that for electrons is the insulator's conduction edge less the channel's. By our own rule, the glass's valence edge passes over one filled level for every 20 anions, which in oxides usually puts it 0.2 to 0.7 eV under the highest, and with nitrogen can put it further. Its conduction edge passes over up to as many empty levels that are spread over fewer than ten atoms.", "run_times": ["r²SCAN and HSE06 on the channel's crystal (4 atoms): 11 s on 16 vCPUs (Intel Xeon).", "melt, quench and vibrations of the glass with PET-MAD, 6 runs (114 atoms): 3,258 to 14,313 s each on 4 vCPUs (AMD EPYC).", "r²SCAN relaxation of the glass in the DFT code, 6 runs (114 atoms): 210 to 437 s each on 16 vCPUs (AMD EPYC, Intel Xeon).", "levels of the glass in the DFT code, once with HSE06 and twice with dielectric-dependent PBE0, 6 runs (114 atoms): 281 to 452 s each on 16 vCPUs (AMD EPYC, Intel Xeon).", "melt and quench of the insulator on the channel with PET-MAD, 10 runs (295 atoms): 728 to 14,176 s each on 16 vCPUs (AMD EPYC, Intel Xeon).", "r²SCAN relaxation of the stack in the DFT code, 10 runs (385 atoms): 306 to 834 s each on 16 vCPUs (AMD EPYC, Intel Xeon)."]}